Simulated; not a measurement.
{"formula": "RbEuSiS4", "space_group": "P2_12_12_1", "property": "Bader charges", "method": {"name": "r²SCAN+rVV10, with Bader's analysis of the density", "program": "our DFT code", "known_error": "In our tests on over 100 crystals, our DFT code's and VASP's mean charges of an element differed by 0.01 e in the median, and by about 0.3 e at most, in perchlorates, where our DFT code's match a calculation with all the electrons."}, "notes": ["A Bader charge is not an oxidation state: in a salt it's usually smaller, and in an alloy it also counts how the atoms share the space.", "Our own script averages the atoms' charges, and gives any maximum of the density on a bond between two like atoms of a non-metal or metalloid to those atoms.", "Electrons between the atoms, as in an electride, count as an atom's unless the density has a maximum there.", "The remaining notes are on the crystal's structure and ground state.", "r²SCAN can make the volume of a compound of divalent Eu 5% too small. It also binds trivalent Eu too weakly, by about 0.6 eV for each Eu atom beyond its usual error, in our test against measurement."], "caution": "The crystal's structure or ground state is in some doubt; see the notes after the results.", "values": {"mean_charges_e": {"Rb": 0.85, "Eu": 1.79, "Si": 2.71, "S": -1.34}, "mean_basin_volumes_Å3": {"Rb": 28.5, "Eu": 17.9, "Si": 5.4, "S": 32.4}}, "structure": {"cell": {"a": 6.486, "b": 6.684, "c": 16.856}, "sites": [["Rb", "4a", 0.0253, 0.0064, 0.0329], ["Eu", "4a", 0.2122, 0.0327, 0.7764], ["Si", "4a", 0.2141, 0.5143, 0.1612], ["S", "4a", 0.0418, 0.0147, 0.4153], ["S", "4a", 0.0687, 0.2544, 0.6392], ["S", "4a", 0.1113, 0.7527, 0.6484], ["S", "4a", 0.1129, 0.5611, 0.2797]], "relaxed_in": "r²SCAN+rVV10", "starting_structure": "a calculated one from the Materials Project"}, "ground_state": {"method": "r²SCAN+rVV10", "program": "our DFT code", "energy_above_hull_meV_per_atom": 0, "magnetic_order": "ferromagnetic", "kind_of_order_is_decided_in_this_method": false}, "notes_on_the_results": {"notes": ["The remaining notes are on the crystal's structure and ground state.", "Learned potentials relaxed some other structures of this formula and put them higher, and DFT didn't calculate them, so one may still be lower.", "Its Eu has a moment of about 6 μB, which marks it as trivalent, or nearly so. The real trivalent ion has no moment in its ground state, since its orbital moment, which is left out here, cancels its spin. r²SCAN+rVV10 also puts its one empty majority-spin 4f level at or just above the Fermi level, which closes any real gap or makes it far too narrow.", "The magnetic order is undecided, since the lowest states are too close to rank with confidence.", "r²SCAN puts europium's filled 4f states too high, which often closes a gap, and then makes its magnetic order unreliable. In that functional the crystal's electrons nearly fill whole bands, so the real one may well be a semiconductor.", "r²SCAN+rVV10 can choose the wrong magnetic order in a metal."]}, "run_times": {"this_property": ["Our DFT code, r²SCAN+rVV10 single point with Bader charges (28 atoms, 128 k-points, spin-polarised): 5.0 min on 16 vCPUs (AMD EPYC)."]}}